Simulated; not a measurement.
{"formula": "YO(OH)", "space_group": "P2_1/m", "property": "infrared spectrum", "method": {"name": "r²SCAN, from the harmonic vibrations at Γ and the Born charges", "program": "dft", "known_error": "In our tests of r²SCAN on 200 measured infrared and Raman lines of 41 crystals, half of the frequencies were within 1.6% and nine in ten within 7%, soft ones worst, but no intensity was compared with a measurement."}, "notes": ["By symmetry, the optical modes are 8Ag + 4Bg, seen in Raman spectra alone; and 3Au + 6Bu, seen in infrared spectra alone.", "Only a few kinds of bond are examined in naming a mode's motion, so it may also stretch others.", "The lines are at their harmonic, transverse frequencies. Stability away from Γ wasn't calculated. Intensities are areas, averaged over directions and for a mole of the formula as it's written. A relative one has the largest as 100, and is null where symmetry forbids the line. Brackets give the direction of the field that is absorbed. Only the main shares of the kinetic energy are given.", "Harmonic stretches of bonds to H lie several per cent above the real ones.", "The remaining notes are on the crystal's structure and ground state.", "The gap in r²SCAN is typically 20 to 30% too narrow, by our tests."], "caution": "Some of these results are doubtful; see the notes after them.", "values": {"infrared_active_lines": 9, "strongest_line_cm-1": 350, "its_intensity_km_per_mol": 668, "total_intensity_km_per_mol": 2477, "highest_polar_longitudinal_frequency_cm-1": 3813, "lines": [{"frequency_cm-1": 132, "symmetry": "Au (∥ b)", "relative_intensity": 87, "raman_active": false, "kinetic_energy": "H 68%, O 28%", "motion": "turns OH groups"}, {"frequency_cm-1": 168, "symmetry": "Bg", "relative_intensity": null, "raman_active": true, "kinetic_energy": "Y 97%"}, {"frequency_cm-1": 186, "symmetry": "Ag", "relative_intensity": null, "raman_active": true, "kinetic_energy": "Y 94%"}, {"frequency_cm-1": 232, "symmetry": "Au (∥ b)", "relative_intensity": 0, "raman_active": false, "kinetic_energy": "O 64%, H 27%", "motion": "shifts OH groups"}, {"frequency_cm-1": 255, "symmetry": "Ag", "relative_intensity": null, "raman_active": true, "kinetic_energy": "O 81%, Y 15%"}, {"frequency_cm-1": 269, "symmetry": "Ag", "relative_intensity": null, "raman_active": true, "kinetic_energy": "Y 86%"}, {"frequency_cm-1": 271, "symmetry": "Bg", "relative_intensity": null, "raman_active": true, "kinetic_energy": "O 97%", "motion": "shifts OH groups"}, {"frequency_cm-1": 274, "symmetry": "Bu (⊥ b)", "relative_intensity": 6, "raman_active": false, "kinetic_energy": "O 86%", "motion": "shifts OH groups"}, {"frequency_cm-1": 321, "symmetry": "Bu (⊥ b)", "relative_intensity": 67, "raman_active": false, "kinetic_energy": "O 74%, Y 25%", "motion": "shifts OH groups"}, {"frequency_cm-1": 345, "symmetry": "Au (∥ b)", "relative_intensity": 51, "raman_active": false, "kinetic_energy": "O 82%", "motion": "stretches Y–O"}, {"frequency_cm-1": 350, "symmetry": "Bu (⊥ b)", "relative_intensity": 100, "raman_active": false, "kinetic_energy": "O 80%, Y 20%", "motion": "stretches Y–O"}, {"frequency_cm-1": 387, "symmetry": "Ag", "relative_intensity": null, "raman_active": true, "kinetic_energy": "O 95%", "motion": "shifts OH groups"}, {"frequency_cm-1": 421, "symmetry": "Ag", "relative_intensity": null, "raman_active": true, "kinetic_energy": "O 95%", "motion": "shifts OH groups"}, {"frequency_cm-1": 444, "symmetry": "Bg", "relative_intensity": null, "raman_active": true, "kinetic_energy": "O 99%", "motion": "stretches Y–O"}, {"frequency_cm-1": 459, "symmetry": "Bu (⊥ b)", "relative_intensity": 23, "raman_active": false, "kinetic_energy": "O 76%, H 23%"}, {"frequency_cm-1": 501, "symmetry": "Ag", "relative_intensity": null, "raman_active": true, "kinetic_energy": "O 98%", "motion": "stretches Y–O"}, {"frequency_cm-1": 647, "symmetry": "Ag", "relative_intensity": null, "raman_active": true, "kinetic_energy": "H 88%", "motion": "turns OH groups"}, {"frequency_cm-1": 664, "symmetry": "Bu (⊥ b)", "relative_intensity": 17, "raman_active": false, "kinetic_energy": "H 73%, O 25%", "motion": "turns OH groups"}, {"frequency_cm-1": 808, "symmetry": "Bg", "relative_intensity": null, "raman_active": true, "kinetic_energy": "H 99%", "motion": "turns OH groups"}, {"frequency_cm-1": 3794, "symmetry": "Ag", "relative_intensity": null, "raman_active": true, "kinetic_energy": "H 94%", "motion": "stretches O–H"}, {"frequency_cm-1": 3808, "symmetry": "Bu (⊥ b)", "relative_intensity": 17, "raman_active": false, "kinetic_energy": "H 94%", "motion": "stretches O–H"}]}, "structure": {"cell": {"a": 4.302, "b": 3.639, "c": 5.965, "beta": 108.96}, "sites": [["Y", "2e", 0.1681, 0.25, 0.3111], ["O", "2e", 0.734, 0.25, 0.4493], ["O", "2e", 0.7497, 0.25, 0.9381], ["H", "2e", 0.5198, 0.25, 0.9219]], "relaxed_in": "r²SCAN", "starting_structure": "a calculated one from the Materials Project"}, "ground_state": {"method": "r²SCAN", "program": "dft", "energy_above_hull_meV_per_atom": 0, "magnetic_order": "none"}, "notes_on_the_results": {"notes": ["The second strongest line, at 132 cm⁻¹, is 87% as strong as the strongest, so a small error could make them change places.", "The Born charges, as means over directions and each element's atoms, are 3.60 for Y, −2.00 for O and 0.40 for H. A line's dipole needn't follow from the mean Born charges, since their principal values run from −2.80 to −1.21 for O.", "The polar mode at 132 cm⁻¹ is so soft that a small error in the forces would move it far.", "The remaining notes are on the crystal's structure and ground state.", "Learned potentials relaxed some other structures of this formula and put them higher, and DFT didn't calculate them, so one may still be lower."]}, "run_times": {"this_property": ["r²SCAN DFPT Γ-point phonons, permittivity and Born charges with their ground state (8 atoms, 96 k-points, further k-points of its own for the field's response): 10 s on 16 vCPUs (AMD EPYC)."]}}